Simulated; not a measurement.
{"formula": "Ag(NO3)2", "space_group": "P2_1/c", "property": "infrared spectrum", "method": {"name": "r²SCAN+rVV10, from the harmonic vibrations at Γ and the Born charges, with those charges from Berry phases, and with the electronic permittivity in HSE06", "program": "dft", "known_error": "In our tests of r²SCAN on 200 measured infrared and Raman lines of 41 crystals, half of the frequencies were within 1.6% and nine in ten within 7%, soft ones worst, but no intensity was compared with a measurement; none of those tests was on a magnet."}, "notes": ["In our tests HSE06's electronic permittivity was 5% below the measured one in MnO, and 7 to 25% below PBEsol+U's in four oxides.", "By symmetry, the optical modes are 12Ag + 12Bg, seen in Raman spectra alone; and 14Au + 13Bu, seen in infrared spectra alone.", "Only a few kinds of bond are examined in naming a mode's motion, so it may also stretch others.", "The lines are at their harmonic, transverse frequencies. Stability away from Γ wasn't calculated. Intensities are areas, averaged over directions and for a mole of the formula as it's written. A relative one has the largest as 100, and is null where symmetry forbids the line. Brackets give the direction of the field that is absorbed. Only the main shares of the kinetic energy are given.", "The remaining notes are on the crystal's structure and ground state.", "Without a U, the gap in r²SCAN+rVV10 of a compound with moments on an open d shell can be several times too narrow.", "r²SCAN+rVV10 can choose the wrong magnetic order, or give one to a crystal that really has none."], "caution": "The crystal's structure or ground state is in some doubt; see the notes after the results.", "structure": {"cell": {"a": 4.392, "b": 6.336, "c": 8.26, "beta": 108.83}, "sites": [["Ag", "2a", 0, 0, 0], ["N", "4e", 0.3088, 0.1845, 0.3295], ["O", "4e", 0.0336, 0.2069, 0.2173], ["O", "4e", 0.3751, 0.198, 0.9608], ["O", "4e", 0.5053, 0.058, 0.3141]], "relaxed_in": "r²SCAN+rVV10", "starting_structure": "a guess, made by putting other elements into another crystal's structure, and relaxing or resizing it with learned potentials"}, "values": {"infrared_active_lines": 27, "strongest_line_cm-1": 1209, "its_intensity_km_per_mol": 4188, "total_intensity_km_per_mol": 7822, "highest_polar_longitudinal_frequency_cm-1": 1529, "lines": [{"frequency_cm-1": 53, "symmetry": "Au (∥ b)", "relative_intensity": 0, "raman_active": false, "kinetic_energy": "Ag 73%, O 26%"}, {"frequency_cm-1": 91, "symmetry": "Bu (⊥ b)", "relative_intensity": 0, "raman_active": false, "kinetic_energy": "Ag 85%"}, {"frequency_cm-1": 93, "symmetry": "Au (∥ b)", "relative_intensity": 0, "raman_active": false, "kinetic_energy": "O 52%, Ag 39%"}, {"frequency_cm-1": 101, "symmetry": "Ag", "relative_intensity": null, "raman_active": true, "kinetic_energy": "O 82%, N 18%", "motion": "shifts NO₃ groups"}, {"frequency_cm-1": 101, "symmetry": "Bu (⊥ b)", "relative_intensity": 0, "raman_active": false, "kinetic_energy": "O 69%, N 16%, Ag 15%", "motion": "shifts NO₃ groups"}, {"frequency_cm-1": 103, "symmetry": "Bg", "relative_intensity": null, "raman_active": true, "kinetic_energy": "O 83%, N 17%", "motion": "shifts NO₃ groups"}, {"frequency_cm-1": 114, "symmetry": "Ag", "relative_intensity": null, "raman_active": true, "kinetic_energy": "O 78%, N 22%", "motion": "shifts NO₃ groups"}, {"frequency_cm-1": 127, "symmetry": "Au (∥ b)", "relative_intensity": 0, "raman_active": false, "kinetic_energy": "O 51%, Ag 36%"}, {"frequency_cm-1": 137, "symmetry": "Bu (⊥ b)", "relative_intensity": 0, "raman_active": false, "kinetic_energy": "O 60%, Ag 33%"}, {"frequency_cm-1": 140, "symmetry": "Bg", "relative_intensity": null, "raman_active": true, "kinetic_energy": "O 83%, N 17%", "motion": "shifts NO₃ groups"}, {"frequency_cm-1": 146, "symmetry": "Au (∥ b)", "relative_intensity": 0, "raman_active": false, "kinetic_energy": "O 59%, Ag 29%"}, {"frequency_cm-1": 155, "symmetry": "Ag", "relative_intensity": null, "raman_active": true, "kinetic_energy": "O 99%", "motion": "turns NO₃ groups"}, {"frequency_cm-1": 167, "symmetry": "Ag", "relative_intensity": null, "raman_active": true, "kinetic_energy": "O 80%, N 20%", "motion": "shifts NO₃ groups"}, {"frequency_cm-1": 170, "symmetry": "Bg", "relative_intensity": null, "raman_active": true, "kinetic_energy": "O 94%", "motion": "turns NO₃ groups"}, {"frequency_cm-1": 178, "symmetry": "Au (∥ b)", "relative_intensity": 0, "raman_active": false, "kinetic_energy": "O 88%", "motion": "turns NO₃ groups"}, {"frequency_cm-1": 189, "symmetry": "Bu (⊥ b)", "relative_intensity": 0, "raman_active": false, "kinetic_energy": "O 94%", "motion": "turns NO₃ groups"}, {"frequency_cm-1": 190, "symmetry": "Bg", "relative_intensity": null, "raman_active": true, "kinetic_energy": "O 96%", "motion": "turns NO₃ groups"}, {"frequency_cm-1": 192, "symmetry": "Au (∥ b)", "relative_intensity": 0, "raman_active": false, "kinetic_energy": "O 90%", "motion": "turns NO₃ groups"}, {"frequency_cm-1": 205, "symmetry": "Ag", "relative_intensity": null, "raman_active": true, "kinetic_energy": "O 97%", "motion": "turns NO₃ groups"}, {"frequency_cm-1": 206, "symmetry": "Bu (⊥ b)", "relative_intensity": 0, "raman_active": false, "kinetic_energy": "O 97%", "motion": "turns NO₃ groups"}, {"frequency_cm-1": 226, "symmetry": "Bg", "relative_intensity": null, "raman_active": true, "kinetic_energy": "O 90%", "motion": "turns NO₃ groups"}, {"frequency_cm-1": 243, "symmetry": "Bg", "relative_intensity": null, "raman_active": true, "kinetic_energy": "O 83%, N 17%", "motion": "shifts NO₃ groups"}, {"frequency_cm-1": 244, "symmetry": "Bu (⊥ b)", "relative_intensity": 6, "raman_active": false, "kinetic_energy": "O 49%, Ag 38%", "motion": "shifts NO₃ groups"}, {"frequency_cm-1": 259, "symmetry": "Au (∥ b)", "relative_intensity": 4, "raman_active": false, "kinetic_energy": "O 53%, Ag 32%", "motion": "shifts NO₃ groups"}, {"frequency_cm-1": 267, "symmetry": "Ag", "relative_intensity": null, "raman_active": true, "kinetic_energy": "O 97%", "motion": "turns NO₃ groups"}, {"frequency_cm-1": 310, "symmetry": "Au (∥ b)", "relative_intensity": 0, "raman_active": false, "kinetic_energy": "O 72%, Ag 25%", "motion": "turns NO₃ groups"}, {"frequency_cm-1": 320, "symmetry": "Bu (⊥ b)", "relative_intensity": 1, "raman_active": false, "kinetic_energy": "O 66%, Ag 30%", "motion": "turns NO₃ groups"}, {"frequency_cm-1": 724, "symmetry": "Ag", "relative_intensity": null, "raman_active": true, "kinetic_energy": "O 93%", "motion": "bends NO₃ groups"}, {"frequency_cm-1": 729, "symmetry": "Bg", "relative_intensity": null, "raman_active": true, "kinetic_energy": "O 94%", "motion": "bends NO₃ groups"}, {"frequency_cm-1": 734, "symmetry": "Bg", "relative_intensity": null, "raman_active": true, "kinetic_energy": "O 94%", "motion": "bends NO₃ groups"}, {"frequency_cm-1": 735, "symmetry": "Ag", "relative_intensity": null, "raman_active": true, "kinetic_energy": "O 93%", "motion": "bends NO₃ groups"}, {"frequency_cm-1": 735, "symmetry": "Au (∥ b)", "relative_intensity": 0, "raman_active": false, "kinetic_energy": "O 92%", "motion": "bends NO₃ groups"}, {"frequency_cm-1": 739, "symmetry": "Au (∥ b)", "relative_intensity": 0, "raman_active": false, "kinetic_energy": "O 91%", "motion": "bends NO₃ groups"}, {"frequency_cm-1": 740, "symmetry": "Bu (⊥ b)", "relative_intensity": 0, "raman_active": false, "kinetic_energy": "O 93%", "motion": "bends NO₃ groups"}, {"frequency_cm-1": 745, "symmetry": "Bu (⊥ b)", "relative_intensity": 0, "raman_active": false, "kinetic_energy": "O 93%", "motion": "bends NO₃ groups"}, {"frequency_cm-1": 781, "symmetry": "Bu (⊥ b)", "relative_intensity": 0, "raman_active": false, "kinetic_energy": "N 77%, O 23%", "motion": "bends NO₃ groups"}, {"frequency_cm-1": 783, "symmetry": "Au (∥ b)", "relative_intensity": 0, "raman_active": false, "kinetic_energy": "N 75%, O 25%", "motion": "bends NO₃ groups"}, {"frequency_cm-1": 784, "symmetry": "Bg", "relative_intensity": null, "raman_active": true, "kinetic_energy": "N 77%, O 23%", "motion": "bends NO₃ groups"}, {"frequency_cm-1": 785, "symmetry": "Ag", "relative_intensity": null, "raman_active": true, "kinetic_energy": "N 77%, O 23%", "motion": "bends NO₃ groups"}, {"frequency_cm-1": 1056, "symmetry": "Ag", "relative_intensity": null, "raman_active": true, "kinetic_energy": "O 95%", "motion": "stretches N–O symmetrically"}, {"frequency_cm-1": 1057, "symmetry": "Au (∥ b)", "relative_intensity": 0, "raman_active": false, "kinetic_energy": "O 95%", "motion": "stretches N–O symmetrically"}, {"frequency_cm-1": 1058, "symmetry": "Bg", "relative_intensity": null, "raman_active": true, "kinetic_energy": "O 96%", "motion": "stretches N–O symmetrically"}, {"frequency_cm-1": 1059, "symmetry": "Bu (⊥ b)", "relative_intensity": 2, "raman_active": false, "kinetic_energy": "O 95%", "motion": "stretches N–O symmetrically"}, {"frequency_cm-1": 1209, "symmetry": "Bu (⊥ b)", "relative_intensity": 100, "raman_active": false, "kinetic_energy": "N 71%, O 29%", "motion": "stretches N–O antisymmetrically"}, {"frequency_cm-1": 1235, "symmetry": "Ag", "relative_intensity": null, "raman_active": true, "kinetic_energy": "N 72%, O 28%", "motion": "stretches N–O antisymmetrically"}, {"frequency_cm-1": 1244, "symmetry": "Au (∥ b)", "relative_intensity": 38, "raman_active": false, "kinetic_energy": "N 71%, O 28%", "motion": "stretches N–O antisymmetrically"}, {"frequency_cm-1": 1344, "symmetry": "Bg", "relative_intensity": null, "raman_active": true, "kinetic_energy": "N 71%, O 29%", "motion": "stretches N–O antisymmetrically"}, {"frequency_cm-1": 1486, "symmetry": "Bu (⊥ b)", "relative_intensity": 20, "raman_active": false, "kinetic_energy": "N 66%, O 34%", "motion": "stretches N–O antisymmetrically"}, {"frequency_cm-1": 1493, "symmetry": "Au (∥ b)", "relative_intensity": 11, "raman_active": false, "kinetic_energy": "N 66%, O 34%", "motion": "stretches N–O antisymmetrically"}, {"frequency_cm-1": 1496, "symmetry": "Ag", "relative_intensity": null, "raman_active": true, "kinetic_energy": "N 65%, O 35%", "motion": "stretches N–O antisymmetrically"}, {"frequency_cm-1": 1503, "symmetry": "Bg", "relative_intensity": null, "raman_active": true, "kinetic_energy": "N 66%, O 34%", "motion": "stretches N–O antisymmetrically"}]}, "ground_state": {"method": "r²SCAN+rVV10", "program": "dft", "energy_above_hull_meV_per_atom": 0, "magnetic_order": "ferromagnetic", "kind_of_order_is_decided_in_this_method": false}, "notes_on_the_results": {"notes": ["The Born charges, as means over directions and each element's atoms, are 2.32 for Ag, 2.35 for N and −1.17 for O. A line's dipole needn't follow from the mean Born charges, since their principal values run from 1.25 to 3.00 for Ag, from 0.37 to 4.91 for N and from −3.06 to −0.18 for O.", "The remaining notes are on the crystal's structure and ground state.", "The magnetic order is undecided, since the lowest states are too close to rank with confidence.", "The gap depends on the order: in r²SCAN+rVV10 and on the same k-points, another state, with opposed spins and no net moment, has a gap that is 0.26 eV wider."]}, "run_times": {"this_property": ["r²SCAN+rVV10 finite-difference Γ-point phonons with their ground state (18 atoms, 108 k-points, spin-polarised): 13 min on 16 vCPUs (Intel Xeon).", "r²SCAN+rVV10 single point with Berry-phase polarisation, 28 runs (18 atoms, 270 k-points, spin-polarised): 20 to 81 s each on 16 vCPUs (Intel Xeon), summing to 28 min.", "HSE06 single point (18 atoms, 40 k-points, spin-polarised): 42 s on 16 vCPUs (Intel Xeon).", "HSE06 DFPT permittivity and Born charges with their ground state (18 atoms, 40 k-points, further k-points of its own for the field's response, spin-polarised): 7.7 min on 32 vCPUs (Intel Xeon).", "Together these used 15 vCPU-hours."]}}